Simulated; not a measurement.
{"formula": "Sc4Mg3Pd", "space_group": "P4/mmm", "property": "magnetic ground state among collinear orders", "method": {"name": "r²SCAN", "program": "dft", "known_error": "On metals with no moment on V to Ni or in an f shell in our tests, it told rightly whether a magnet has a net moment or is an antiferromagnet in 4 of 7, gave moments to 7 of 18 that have no magnetic order, and made weak magnets' moments several times too large. Its competing phases and elements may have used any of our builds. Put on one zero, their energies agreed within 0.13 meV per atom in nine of ten, but about one magnetic run in fifty ended in another state."}, "notes": ["The moments are spins alone, and a site's is that within a sphere whose radius is about 0.4 of its atom's shortest bond.", "A label such as Sc1 counts that element's sites, in the structure's order."], "caution": "Some of these results are doubtful; see the notes after them.", "values": {"magnetic_order": "antiferromagnetic", "kind_of_order_is_decided_in_this_method": false, "net_moment_μB_per_formula_unit": 0.0, "site_moments_μB": {"Sc1": [0.26, -0.26]}, "list_of_orders": [{"order": "the ground state's order (spins opposed in all of the Sc1–Sc1 pairs at 3.90 Å and all at 10.81 Å)", "energy_meV_per_magnetic_atom": -1.1}, {"order": "spins opposed in none of the Sc1–Sc1 pairs at 3.90 Å and all at 10.81 Å", "energy_meV_per_magnetic_atom": -0.3}, {"order": "spins opposed in all of the Sc1–Sc1 pairs at 3.90 Å and none at 10.81 Å", "energy_meV_per_magnetic_atom": 0.0}, {"order": "parallel spins", "energy_meV_per_magnetic_atom": 0}]}, "structure": {"cell": {"a": 3.441, "c": 14.71}, "sites": [["Sc", "2g", 0, 0, 0.1326], ["Sc", "2g", 0, 0, 0.3956], ["Mg", "1c", 0.5, 0.5, 0], ["Mg", "2h", 0.5, 0.5, 0.2618], ["Pd", "1d", 0.5, 0.5, 0.5]], "relaxed_in": "r²SCAN", "starting_structure": "a calculated one from the Alexandria database"}, "ground_state": {"method": "r²SCAN", "program": "dft", "energy_above_hull_meV_per_atom": 25}, "notes_on_the_results": {"notes": ["By their coarse meshes of k-points, the list's energies can be several meV off.", "The magnetic order is undecided, since the lowest states are too close to rank with confidence. One of them has a net moment of 0.8 μB per formula unit, and the values are for another. Spins are parallel out to 3.44 Å, and opposed in all of the Sc1–Sc1 pairs at 3.90 Å and in none at 4.87 Å. The spins form alternating (001) layers, 3.9 to 10.8 Å apart. DFT often gives a metal weak moments that the real one lacks, so this one's may not be real.", "This is the lowest state found from 13 collinear starts. The list's distances and energies, per magnetic atom, are from rougher runs with fewer k-points, on the structure relaxed from parallel spins. With the full k-points, and relaxed only where that promised a gain, this state lies 1.3 meV per magnetic atom below parallel spins. Relaxing this order promised next to no gain, so its structure is the one to which the parallel start relaxed. The list leaves out the state without moments, which lies at +13.0. The atoms that count as magnetic here are half of the Sc."]}}